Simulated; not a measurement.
{"formula": "K2SiO2(NH2)2", "space_group": "P2_1/c", "property": "orbital make-up of the electronic states", "method": {"name": "r²SCAN, with Löwdin's projections of the states", "program": "our DFT code", "known_error": "In our tests on 61 crystals, our DFT code and VASP agreed within 0.05 eV on a centre and 1 point on a share nine times in ten, but another choice of orbitals often changes a share by 10 to 60% of itself, and typically moves a centre by 0.1 eV, or by 0.3 for an early metal's d and 0.7 for a metal's p."}, "notes": ["Our DFT code projects the states on free atoms' orbitals, made orthogonal by Löwdin's method, and our own script averages over energy, so counts and shares are approximate.", "A shell's centre is the mean energy of the middle 80% of its filled states, over all its element's atoms, and its marks are the means around their 10% and 90% points. Its count includes its share of the bonds, so a formally empty shell has one too.", "What a shell has below the lowest energy that is counted, as in the 2s bands of N, O and F, is left out, so its count can be short.", "Energies are from the valence-band top, and states are counted down to −12 eV, or −17 for K 3p. A shell may have gaps between its marks, so its centre is a mean and needn't be a level. Weight in a distant band can pull a mark far out, and the centre too.", "The shares of the highest filled and the lowest empty state are means over any states that are degenerate with them. Those within 0.3 eV can differ, since a flatter band nearby can outweigh that state.", "The remaining notes are on the crystal's structure and ground state.", "The gap in r²SCAN is typically 20 to 30% too narrow, by our tests."], "caution": "Some of these results are doubtful; see the notes after them.", "structure": {"cell": {"a": 6.621, "b": 9.942, "c": 7.582, "beta": 90.99}, "sites": [["K", "4e", 0.1523, 0.0647, 0.3403], ["K", "4e", 0.163, 0.6941, 0.5241], ["Si", "4e", 0.2885, 0.0768, 0.7543], ["O", "4e", 0.1016, 0.1661, 0.6816], ["O", "4e", 0.2803, 0.5792, 0.2001], ["N", "4e", 0.2857, 0.0951, 0.9863], ["N", "4e", 0.4734, 0.6384, 0.813], ["H", "4e", 0.246, 0.1878, 0.0327], ["H", "4e", 0.4124, 0.0687, 0.0552], ["H", "4e", 0.4449, 0.6219, 0.9432], ["H", "4e", 0.4483, 0.7378, 0.7872]], "relaxed_in": "r²SCAN", "starting_structure": "a calculated one from the Materials Project"}, "values": {"filled_shells": {"K 3p": {"electrons_per_atom": 6.0, "centre_eV": -12.02, "lower_mark_eV": -12.3, "upper_mark_eV": -11.8}, "Si 3p": {"electrons_per_atom": 1.1, "centre_eV": -3.69, "lower_mark_eV": -6.1, "upper_mark_eV": -1.5}, "O 2p": {"electrons_per_atom": 5.2, "centre_eV": -1.35, "lower_mark_eV": -3.4, "upper_mark_eV": -0.2}, "N 2p": {"electrons_per_atom": 4.5, "centre_eV": -3.74, "lower_mark_eV": -6.7, "upper_mark_eV": -0.5}, "H 1s": {"electrons_per_atom": 0.4, "centre_eV": -6.15, "lower_mark_eV": -6.9, "upper_mark_eV": -3.7}}, "shares_within_0.3_eV_of_the_valence_band_top_percent": {"O 2p": 66, "N 2p": 29, "the rest": 4}, "shares_within_0.3_eV_of_the_conduction_band_bottom_percent": {"H 1s": 12, "N 2p": 2, "O 2p": 1, "the rest": 85}, "shares_of_the_highest_filled_state_percent": {"O 2p": 73, "N 2p": 24, "the rest": 3}, "shares_of_the_lowest_empty_state_percent": {"H 1s": 11, "N 2p": 1, "the rest": 88}}, "ground_state": {"method": "r²SCAN", "program": "our DFT code", "energy_above_hull_meV_per_atom": 0, "magnetic_order": "none"}, "notes_on_the_results": {"notes": ["The highest energy at which K 3p holds most of the states is −11.69 eV, and the next band begins 4.70 eV above that.", "The rest of the states lies in shells that aren't named, such as most elements' outer s, or in no orbital, as between the atoms. At the conduction-band bottom it is so large that the named shells are a poor description. Most metals' empty p shells aren't projected on, so their neighbours' counts and shares take in part of that weight."]}, "run_times": {"this_property": ["Our DFT code, r²SCAN single point with density of states (44 atoms, 48 k-points, 432-point k-mesh for the density of states): 79 s on 16 vCPUs (AMD EPYC)."]}}